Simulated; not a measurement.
{"formula": "SrLa2Se4", "space_group": "Cmcm", "property": "effective masses", "method": {"name": "r²SCAN+rVV10 without spin–orbit coupling or phonons, as the bare bands' conductivity masses, averaged over each edge's carriers at 300 K", "program": "The DFT code and BoltzTraP2 26.3.1", "known_error": "In our tests against HSE06 with spin–orbit coupling, r²SCAN's mean masses were 8% off for the electrons of 12 semiconductors and 13% off for the holes of nine, which were mostly too light."}, "notes": ["A carrier's mass is the harmonic mean over directions.", "The distance to the next band is the least at one k-point, among the states within 0.1 eV of the edge.", "Coordinates of k are in the reciprocal axes of the conventional cell.", "The remaining notes are on the crystal's structure and ground state.", "The gap in r²SCAN+rVV10 is typically 20 to 30% too narrow, by our tests."], "caution": "The crystal's structure or ground state is in some doubt; see the notes after the results.", "values": {"electron_mass_mₑ": 0.7, "electron_masses_by_direction_mₑ": {"along a": 0.38, "along b": 0.88, "along c": 1.9}, "electron_density_of_states_mass_mₑ": 0.86, "effective_density_of_conduction_states_at_300_K_per_cm3": 2e+19, "conduction_bottom_at": "zone-boundary point k = (0, 1, 0)", "distance_to_the_next_conduction_band_eV": 0.0, "hole_mass_mₑ": 1.1, "hole_masses_by_direction_mₑ": {"along c": 0.42, "along b": 4.0, "along a": 5.3}, "hole_density_of_states_mass_mₑ": 2.3, "effective_density_of_valence_states_at_300_K_per_cm3": 8.8e+19, "valence_top_at": "Γ", "distance_to_the_next_valence_band_eV": 0.12}, "structure": {"cell": {"a": 4.286, "b": 14.215, "c": 14.335}, "sites": [["Sr", "4c", 0, 0.1145, 0.25], ["La", "8f", 0, 0.3663, 0.0714], ["Se", "4a", 0, 0, 0], ["Se", "4c", 0, 0.463, 0.25], ["Se", "8f", 0, 0.2723, 0.6192]], "relaxed_in": "r²SCAN+rVV10", "starting_structure": "a calculated one from the Alexandria database"}, "ground_state": {"method": "r²SCAN+rVV10", "program": "dft", "energy_above_hull_meV_per_atom": 82, "magnetic_order": "none"}, "notes_on_the_results": {"notes": ["The remaining notes are on the crystal's structure and ground state.", "The crystal lies 82 meV per atom above another structure of this formula, one from the Materials Project in space group I-42d."]}, "run_times": {"this_property": ["r²SCAN+rVV10 single point with band energies, 6 runs (14 atoms, 24 k-points): from 8 s (bands at 40 k-points) to 39 s (bands at 320 k-points) on 16 vCPUs (AMD EPYC), summing to 2.4 min.", "BoltzTraP2, band interpolation and Boltzmann transport (14 atoms, 7 bands, 516 irreducible k-points): 17 s on 4 vCPUs (AMD EPYC).", "Together these used 40 vCPU-minutes."]}}